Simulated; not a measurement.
{"step": "CH3Br* → CH3* + Br*", "face": "TiSi(210)", "about": "Part of a network of reactions for the thermal atomic layer deposition of TiSi on itself. The slab was cut from the crystal at rev-vdW-DF2's lattice (a = 6.520, b = 3.632, c = 4.994 Å), and is 8.2 Å thick, with its lowest 56% of atoms held and Si outermost. In rev-vdW-DF2 it had the lowest surface energy of 38 endings of 9 low-index faces that aren't polar, each in its smallest cell, at chemical potentials midway between those of the film's equilibria with its two neighbouring solids. In rev-vdW-DF2's tests of this slab with Cl, CO and an adatom, a finer k-mesh than the energies' moved an energy of adsorption by up to 0.005 eV (0.3%), a wider cell (where the site was the same) by 0.006 eV (0.4%), and more held layers by 0.03 eV (1.6%), where the percentages are of those energies' mean size.", "method": "Plane-wave PAW DFT in our DFT code. rev-vdW-DF2 made the structures and vibrations, from starts that learned potentials proposed, and r²SCAN+rVV10, optB88-vdW and RPBE are single points on those structures. optB88-vdW is close kin to rev-vdW-DF2, so their agreement shows little, and RPBE has no dispersion, so it binds large fragments too weakly. A star marks what is adsorbed. Each fragment is alone in its cell on a clean face, where a film that grows is crowded and rough. Energies are electronic, with no zero-point energy unless they say so. The slab is Ti32Si32, with its lowest 36 atoms held, in a cell of 0.97 nm² by 25 Å, with a dipole correction. Its k-mesh is 2×2 shifted for structures and 3×3 shifted for energies, which are extrapolated from a Gaussian smearing of 0.2 eV. Each energy had a search for lower electronic states. rev-vdW-DF2's also tested for a magnet, and the other methods have spin only where it found one. Wavenumbers are with the slab held still, so by the reduced mass the stretch of a bond to one of its atoms is too low, by up to about half where that atom is much the lighter. Reactants and products are each at their lowest found, and apart, from runs that aren't among those timed here. Free molecules and solids were relaxed in rev-vdW-DF2 too, in cells and meshes of their own, and each method has one cutoff for them and the slab. Atoms count as bonded within 1.22 times the sum of their covalent radii plus 0.1 Å, and hollows of different stacking aren't told apart.", "search": "The learned potential PET-MAD began 18 scans and 40 guesses with the bonds half made, and refined the lowest, which it also tried at 24 other places. Another learned potential climbed from 32 copies of the lowest tops. DFT tried 4 of the lowest paths, and a lower one may exist. Moves between sites and conformers are taken to be faster than the step. One calculator jumped between all these structures, which is the likely cause of any warning on its trajectory's energy.", "known_errors": ["Against 15 barriers of small molecules on Ru, Rh, Ir and NiAl, derived from measurements (three are those of functionals that match molecular beams, one of them RPBE), the mean absolute error was 0.41 eV (46% of the mean size) in rev-vdW-DF2, 0.50 (55%) in r²SCAN+rVV10, 0.35 (39%) in optB88-vdW and 0.16 (18%) in RPBE. On average rev-vdW-DF2 put the 7 from the gas 0.56 eV (77%) too low, the 5 splittings on the surface 0.29 eV (31%) too low and the 3 recombinations 0.28 eV (22%) too high. In rev-vdW-DF2, 29 differences between them of over 0.2 eV (0.87 on average) were 58% off, and 86% had the right sign. So rev-vdW-DF2 missed our pass mark (0.2 eV and 25%, with differences under 50% off and 85% right in sign). RPBE met it. Trends between faces are barely tested. No measured case had a halogen, a precursor or a large ligand, or was on Mo or a silicide.", "A random 162 steps were searched again on PET-MAD alone, about three times as hard and from another seed. In rev-vdW-DF2 its top was over 0.1 eV lower (about 14% of a typical barrier) in 24, and that much higher in 11. Only 10 of the lower ones were converged saddles that lead to the products, and those were at most 0.5 eV lower.", "As a test of the program alone, VASP made r²SCAN+rVV10 single points on the same structures for 1099 steps of smaller fragments without spin. Its barriers differed from our DFT code's by a mean 0.004 eV (0.6% of their mean size), and by at most 0.03."], "outcome": "The top is a saddle that was converged on DFT's forces, with a negative curvature along its mode. DFT relaxations from its two sides gave the structures before and after it. Those could stop at 0.05 eV/Å, so either may be a shelf and no true minimum.", "top_above_the_reactants_eV": {"rev-vdW-DF2": 0.75, "r²SCAN+rVV10": 0.88, "optB88-vdW": 0.73, "RPBE": 0.96, "range": "0.23 eV, 28% of their mean size (0.15 eV without RPBE)"}, "top_above_the_free_molecule_eV": {"rev-vdW-DF2": -0.05, "r²SCAN+rVV10": 0.04, "optB88-vdW": -0.11, "RPBE": 0.74, "range": "0.85 eV, 362% of their mean size (0.15 eV without RPBE)", "signs": "differ"}, "reaction_energy_eV": {"rev-vdW-DF2": -1.12, "r²SCAN+rVV10": -1.17, "optB88-vdW": -1.11, "RPBE": -0.86, "range": "0.31 eV, 29% of their mean size (0.06 eV without RPBE)", "signs": "agree"}, "rates": {"about": "By transition-state theory, at kT/h over the highest in free energy of the top and the two sides, with no tunnelling, diffusion or count of equivalent paths. Where two fragments meet, a constant is per site, and is to be multiplied by both coverages. The adsorbate's atoms vibrate harmonically on a rigid slab, with imaginary modes and those under 50 cm⁻¹ raised to that, which understates the entropy of what is loosely bound.", "°C": [200, 300, 400], "forward": {"rev-vdW-DF2_zero_point_change_to_the_top_eV": -0.07, "rev-vdW-DF2_prefactor_over_the_top_at_300_°C_per_s": "2.0e+12", "log10_rate_constant_per_s": {"rev-vdW-DF2": [5.0, 6.3, 7.3], "r²SCAN+rVV10": [3.7, 5.2, 6.3], "optB88-vdW": [5.3, 6.6, 7.5], "RPBE": [2.8, 4.5, 5.7], "range": [2.5, 2.1, 1.8], "range_without_RPBE": [1.6, 1.4, 1.2]}}, "backward": {"rev-vdW-DF2_zero_point_change_to_the_top_eV": -0.03, "rev-vdW-DF2_prefactor_over_the_top_at_300_°C_per_s": "2.2e+13", "log10_rate_constant_per_s": {"rev-vdW-DF2": [-6.4, -2.9, -0.4], "r²SCAN+rVV10": [-8.3, -4.4, -1.7], "optB88-vdW": [-6.0, -2.6, -0.2], "RPBE": [-5.8, -2.4, 0.0], "range": [2.5, 2.0, 1.7], "range_without_RPBE": [2.3, 1.8, 1.5]}}, "from_the_gas": {"about": "Of an ideal gas that is trapped at every collision, and then either leaves or takes this step, on 15 sites a nm².", "collisions_per_site_and_s_at_10_Pa": [8300.0, 7500.0, 6900.0], "log10_chance_per_collision": {"rev-vdW-DF2": [-2.3, -2.3, -2.2], "r²SCAN+rVV10": [-3.2, -3.0, -2.9], "optB88-vdW": [-1.6, -1.7, -1.8], "RPBE": [-10.7, -9.2, -8.1], "range": [9.1, 7.5, 6.3], "range_without_RPBE": [1.6, 1.3, 1.1]}}}, "in_rev-vdW-DF2": {"apart": {"CH3Br*": "Br to 1 Ti", "Br*": "Br to 1 Ti", "CH3*": "C to 1 Si and 2 Ti; H to 1 Ti"}, "along_the_path": {"before": {"eV_against_the_top_on_the_structures_mesh": -0.74, "parting_C1–Br5_Å": 1.99, "bonded": "Br to 1 Ti"}, "top": {"eV_against_the_top_on_the_structures_mesh": 0.0, "parting_C1–Br5_Å": 2.51, "bonded": "Br to 1 Ti"}, "after": {"eV_against_the_top_on_the_structures_mesh": -1.67, "parting_C1–Br5_Å": 3.98, "bonded": "C to 1 Si and 2 Ti; Br to 1 Ti"}}, "at_the_top": {"bonds_to_the_slab_Å": {"Br5–Ti(s)": [2.54]}, "own_bonds_Å": {"C1–H2": 1.08, "C1–H3": 1.09, "C1–H4": 1.09}, "bader_charge_e": -0.38, "bader_charges_e": {"C1": -0.11, "H2": 0.06, "H3": 0.02, "H4": 0.07, "Br5": -0.4}, "work_function_eV": {"clean": 4.59, "with_it": 4.57}, "d_band_centre_of_the_bonded_atoms_when_clean_eV": 0.99, "largest_move_of_a_slab_atom_Å": 0.21, "wavenumbers_cm-1": "337i 47 57 115 134 181 299 614 757 804 1297 1358 2931 3108 3187", "structure_Å": "C1 0.00 0.00 2.10; H2 -0.65 -0.80 1.77; H3 0.27 0.84 1.45; H4 0.61 -0.15 3.00; Br5 -2.14 1.31 2.26; Ti(s) -2.27 1.87 -0.21"}}, "notes": ["No barrier was sought between the gas and its adsorbed state."], "run_times": ["a search for a fragment's poses with the learned potential PET-MAD (69 atoms): 189 s on 16 vCPUs (Intel Xeon).", "a search for a step's saddles with the learned potential PET-MAD (69 atoms): 630 s on 16 vCPUs (Intel Xeon).", "rev-vdW-DF2 search for a saddle and its ends in our DFT code, with the learned potential PET-MAD choosing the steps, 2 runs (69 atoms): 583 to 952 s each on 16 vCPUs (AMD EPYC, Intel Xeon).", "rev-vdW-DF2 relaxation of a slab in our DFT code (64 atoms): 52 s on 16 vCPUs (Intel Xeon).", "rev-vdW-DF2 single point on a slab in our DFT code, with a search for lower electronic states, 3 runs (64 to 69 atoms): 60 to 546 s each on 16 vCPUs (AMD EPYC, Intel Xeon).", "r²SCAN+rVV10 single point on a slab in our DFT code, with a search for lower electronic states, 2 runs (64 to 69 atoms): 258 to 346 s each on 16 vCPUs (Intel Xeon).", "optB88-vdW single point on a slab in our DFT code, with a search for lower electronic states, 2 runs (64 to 69 atoms): 34 to 72 s each on 16 vCPUs (AMD EPYC, Intel Xeon).", "RPBE single point on a slab in our DFT code, with a search for lower electronic states, 2 runs (64 to 69 atoms): 32 to 36 s each on 16 vCPUs (Intel Xeon).", "searches for saddles and their ends with a learned potential, and not DFT (69 atoms): 45 s on one shared H100.", "rev-vdW-DF2 force constants of an adsorbate by finite differences in our DFT code (69 atoms): 496 s on 16 vCPUs (Intel Xeon)."]}